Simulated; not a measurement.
{"material": "amorphous SiO₂/largely crystalline HfO₂ with an oxide layer of Eu", "family": "dipole layers between amorphous silica and largely crystalline hafnia", "design": {"dopant": "Eu", "codopant": null, "share": 50}, "added_cations_1e14_per_cm2": {"Eu": 7.26}, "method": "Learned potentials made this structure. NEP89 quenched the two films, and PET-MAD relaxed them, and then, with every mass set to 25 u, melted the middle of the stack at 5000 K, held it at 3200 K for 4.5 ps, cooled it to 1400 K in 9 ps and then to 100 K, and relaxed it. r²SCAN in VASP at 420 eV (PAW, Γ point, dipole correction) then relaxed it for up to 12 steps, towards 0.12 eV/Å. Atoms tagged 0 stayed where the potentials put them, and those tagged 2 moved as one body. A threshold shift is the vacuum step of a blank, which is the same stack with a layer of HfO₂, less this stack's. The learned potential is poor for open 4f shells, so it melted Y in place of Eu, and only the DFT relaxation tells the two apart. There Eu is trivalent, with its 4f electrons held in the core, so their levels are left out of the gap. Our DFT code has no PAW file of Eu, Gd or Yb with 4f in the core, so VASP calculated these cells. The undoped ones are our DFT code's.", "check_against_measurements": "This method missed its check: for six elements, differences between mean shifts were 0.32 V off, where 0.25 was allowed and predicting no change gives 0.44. That supports a large change's direction, and not its size. The other quantities are unchecked. No measured shift was compared for Eu.", "limits": "There is no silicon channel, gate metal or fixed charge, and the layer was put at the interface by hand. The potentials have no explicit long-range electrostatics. PET-MAD's energies favour large dipoles more than r²SCAN's do, so it probably exaggerates differences between layers. The slab's free faces can set its gap. The melt's height is fixed by an assumed volume for each oxide, which the added thickness mostly repeats.", "note": "This is one small glass. Its step scatters from glass to glass by 0.6 to 1.2 V, depending on the layer, so only the mean of many is a prediction. A state's shares are of its weight inside VASP's PAW spheres, and another division would give other shares.", "zero_of_the_shifts": "The blank only adds HfO₂ to HfO₂, which should shift nothing, yet its vacuum step lies 0.26 ± 0.05 V from that of the stack with no layer, for an unknown cause. So the zero of these shifts is unsure by about that much, and those from the blank were mostly more negative than the measured ones.", "threshold_shift_of_all_cells_V": {"mean": -0.406, "standard_error": 0.071, "cells": 128, "mean_from_the_stack_with_no_layer": -0.141}, "r2SCAN": {"vacuum_step_hafnia_less_silica_eV": -0.357, "slab_gap_eV": 4.283, "highest_filled_state_shares": {"O": 0.89, "Si": 0.0, "Hf": 0.09, "Eu": 0.02}, "lowest_empty_state_shares": {"O": 0.19, "Si": 0.04, "Hf": 0.51, "Eu": 0.27}, "threshold_shift_V": -1.227, "largest_force_left_eV_per_angstrom": 0.175, "dopants": {"Eu": {"effective_coordination_number": 5.29, "oxygen_bond_angstrom": 2.328, "share_of_its_oxygens_on_Si": 0.59, "share_of_its_oxygens_on_Hf": 0.53}}, "Si_O_Si_bridges": 39, "oxygens_on_one_Si": 18, "O_O_bonds": 0}, "structure_from_the_learned_potentials": {"cell_angstrom": [10.5, 10.5, 29.0], "elements": "O O Si O O O O Si O O O Si O O O Si O Si Si O O O O O O O Si O Si Si O O O Si O O Si O Si O Si O O O O Si O O Si O Si O O O O Si O O Si O O Si Si O O Si Si O Si Si O O O Hf O Hf O Hf Hf Hf Hf Hf O O O O O Hf O O O O O O O Hf O Hf O Hf O Hf O O Hf O Hf O Hf O O O Hf O O O O Hf O O O O O Hf O Hf Hf O O O Hf O Hf O O O O Hf O Hf O O O O Eu Eu Eu O O Eu O O O Eu O O O O O Eu Eu Eu O O", "tags": "01110110011110011111010011011001010100000110011000001100011110110000110111122212122222121112121122212221112212111122212212121121121111112222212111111111111111111111", "positions_angstrom": [[8.967, 6.445, 8.074], [7.276, 6.965, 19.907], [2.82, 3.448, 11.527], [5.411, 8.956, 10.54], [9.405, 0.626, 7.96], [0.22, 4.124, 12.442], [9.304, 4.869, 10.188], [9.169, 3.607, 6.205], [5.308, 5.463, 5.246], [8.436, 2.065, 12.031], [5.566, 6.885, 17.751], [9.682, 5.15, 11.725], [5.835, 6.992, 12.188], [7.286, 8.563, 7.838], [1.901, 3.538, 7.487], [6.273, 2.92, 15.356], [8.275, 0.033, 10.364], [2.042, 4.356, 8.869], [9.597, 10.406, 9.43], [2.876, 9.419, 9.585], [4.008, 9.13, 7.327], [3.602, 4.755, 9.0], [6.119, 5.39, 7.679], [0.86, 5.498, 8.747], [4.004, 0.372, 11.41], [7.812, 9.425, 15.828], [3.455, 10.267, 8.322], [1.651, 7.763, 13.968], [3.886, 9.347, 10.886], [6.698, 5.622, 6.127], [3.082, 10.198, 5.165], [0.361, 0.116, 10.382], [2.336, 0.606, 7.498], [9.29, 9.969, 16.176], [7.866, 4.524, 5.78], [2.396, 2.355, 12.65], [9.377, 0.523, 6.333], [7.292, 7.122, 5.772], [1.704, 3.716, 5.884], [3.676, 7.601, 5.031], [1.979, 0.696, 5.904], [3.039, 8.353, 11.826], [10.344, 6.62, 12.012], [3.804, 6.419, 7.211], [4.608, 0.813, 8.845], [8.036, 3.315, 13.054], [6.297, 1.567, 10.731], [8.884, 2.026, 5.881], [8.414, 7.812, 8.748], [9.402, 3.874, 7.79], [4.685, 5.792, 8.402], [0.396, 0.261, 5.756], [1.759, 3.59, 10.27], [6.966, 10.441, 12.802], [2.661, 4.949, 5.322], [9.754, 5.168, 8.695], [0.123, 4.007, 5.523], [3.108, 4.793, 12.44], [7.456, 0.793, 11.541], [5.108, 6.636, 9.678], [7.616, 7.464, 10.14], [7.172, 8.71, 6.204], [1.037, 9.186, 14.426], [8.247, 4.797, 12.454], [8.358, 9.813, 5.835], [4.127, 9.036, 5.71], [3.829, 6.07, 5.628], [2.122, 2.226, 5.328], [6.08, 7.464, 10.685], [4.749, 1.434, 10.399], [5.762, 9.239, 5.538], [9.697, 8.74, 9.152], [0.561, 1.45, 20.057], [4.045, 6.764, 16.49], [7.574, 3.142, 16.388], [3.871, 9.39, 22.434], [0.37, 5.509, 23.914], [2.118, 1.553, 23.537], [2.225, 5.723, 19.852], [7.367, 4.146, 22.444], [5.547, 5.874, 19.79], [2.12, 6.806, 23.542], [9.109, 5.556, 21.962], [7.371, 7.954, 23.969], [9.107, 0.305, 21.951], [0.369, 7.951, 23.965], [3.81, 9.564, 20.334], [0.369, 4.143, 22.439], [7.393, 9.876, 20.117], [5.87, 1.986, 18.83], [7.406, 4.424, 20.233], [5.622, 8.275, 22.153], [2.067, 10.337, 14.937], [2.118, 5.555, 21.959], [9.937, 0.801, 15.555], [9.698, 3.518, 16.011], [7.366, 2.701, 23.966], [7.368, 9.392, 22.434], [9.116, 3.029, 22.15], [0.156, 3.111, 19.108], [9.118, 8.276, 22.15], [0.368, 9.391, 22.436], [7.363, 0.259, 23.908], [2.441, 7.046, 17.546], [9.253, 0.221, 19.817], [0.346, 9.443, 20.214], [9.115, 1.555, 23.536], [5.617, 3.029, 22.153], [2.124, 0.084, 19.856], [5.62, 5.558, 21.96], [5.522, 4.424, 18.321], [9.11, 7.192, 18.094], [1.584, 1.138, 16.404], [3.182, 2.269, 16.737], [3.87, 0.256, 23.907], [2.12, 3.026, 22.147], [0.369, 2.699, 23.959], [7.29, 3.348, 18.537], [5.616, 0.306, 21.949], [3.869, 7.95, 23.964], [3.837, 6.816, 19.956], [2.119, 8.276, 22.15], [3.106, 5.563, 15.009], [5.62, 6.805, 23.547], [8.718, 2.028, 19.204], [3.945, 3.114, 18.535], [5.617, 1.552, 23.537], [2.059, 4.063, 18.602], [3.935, 4.27, 20.318], [0.361, 0.258, 23.907], [5.408, 0.2, 19.658], [5.587, 9.778, 18.01], [9.108, 5.97, 19.696], [9.19, 4.394, 18.2], [3.537, 1.468, 19.549], [0.247, 4.53, 20.435], [7.366, 5.509, 23.924], [9.118, 6.806, 23.546], [3.866, 2.698, 23.966], [3.869, 4.142, 22.441], [2.116, 0.303, 21.954], [9.115, 2.948, 14.191], [3.869, 5.508, 23.916], [0.548, 6.819, 19.717], [3.966, 6.822, 13.2], [0.981, 5.646, 13.989], [0.311, 1.831, 13.135], [0.293, 2.411, 17.291], [1.687, 10.265, 17.887], [3.347, 3.344, 14.666], [1.149, 2.862, 14.951], [10.191, 5.297, 15.576], [0.317, 9.856, 13.106], [7.204, 8.34, 18.122], [4.646, 8.012, 15.028], [5.139, 4.001, 15.686], [4.145, 2.874, 10.758], [5.676, 1.419, 15.321], [10.47, 8.842, 15.699], [0.566, 8.145, 17.993], [0.775, 8.641, 11.357], [6.045, 9.925, 14.702], [9.307, 9.931, 17.844], [6.601, 3.226, 13.751]]}, "structure_after_r2SCAN": {"cell_angstrom": [10.5, 10.5, 29.0], "elements": "O O Si O O O O Si O O O Si O O O Si O Si Si O O O O O O O Si O Si Si O O O Si O O Si O Si O Si O O O O Si O O Si O Si O O O O Si O O Si O O Si Si O O Si Si O Si Si O O O Hf O Hf O Hf Hf Hf Hf Hf O O O O O Hf O O O O O O O Hf O Hf O Hf O Hf O O Hf O Hf O Hf O O O Hf O O O O Hf O O O O O Hf O Hf Hf O O O Hf O Hf O O O O Hf O Hf O O O O Eu Eu Eu O O Eu O O O Eu O O O O O Eu Eu Eu O O", "tags": "01110110011110011111010011011001010100000110011000001100011110110000110111122212122222121112121122212221112212111122212212121121121111112222212111111111111111111111", "positions_angstrom": [[8.967, 6.445, 8.074], [7.499, 6.61, 19.843], [2.824, 3.418, 11.459], [5.481, 8.967, 10.525], [9.405, 0.626, 7.96], [0.224, 3.995, 12.34], [9.263, 4.824, 10.16], [9.169, 3.607, 6.205], [5.308, 5.463, 5.246], [8.432, 2.027, 12.106], [5.769, 6.538, 17.783], [9.718, 5.087, 11.677], [5.935, 6.952, 12.16], [7.286, 8.563, 7.838], [1.901, 3.538, 7.487], [6.343, 3.025, 15.396], [8.299, -0.002, 10.457], [2.039, 4.347, 8.863], [9.58, 10.421, 9.448], [2.911, 9.406, 9.597], [4.008, 9.13, 7.327], [3.59, 4.776, 9.007], [6.119, 5.39, 7.679], [0.86, 5.498, 8.747], [4.035, 0.371, 11.401], [7.973, 9.267, 15.723], [3.455, 10.267, 8.322], [1.838, 7.594, 13.914], [3.959, 9.342, 10.891], [6.698, 5.622, 6.127], [3.082, 10.198, 5.165], [0.376, 0.134, 10.356], [2.336, 0.606, 7.498], [9.475, 9.734, 16.075], [7.866, 4.524, 5.78], [2.434, 2.318, 12.591], [9.377, 0.523, 6.333], [7.292, 7.122, 5.772], [1.704, 3.716, 5.884], [3.676, 7.601, 5.031], [1.979, 0.696, 5.904], [3.149, 8.325, 11.819], [10.425, 6.536, 11.907], [3.804, 6.419, 7.211], [4.608, 0.813, 8.845], [8.115, 3.314, 13.101], [6.327, 1.526, 10.754], [8.884, 2.026, 5.881], [8.414, 7.812, 8.748], [9.402, 3.874, 7.79], [4.685, 5.792, 8.402], [0.396, 0.261, 5.756], [1.76, 3.493, 10.201], [6.913, 10.459, 12.927], [2.661, 4.949, 5.322], [9.754, 5.168, 8.695], [0.123, 4.007, 5.523], [3.07, 4.806, 12.268], [7.44, 0.753, 11.633], [5.118, 6.668, 9.651], [7.646, 7.445, 10.129], [7.172, 8.71, 6.204], [1.2, 9.015, 14.327], [8.316, 4.79, 12.483], [8.358, 9.813, 5.835], [4.127, 9.036, 5.71], [3.829, 6.07, 5.628], [2.122, 2.226, 5.328], [6.117, 7.456, 10.672], [4.784, 1.43, 10.393], [5.762, 9.239, 5.538], [9.692, 8.758, 9.12], [0.74, 1.055, 19.943], [4.369, 6.112, 16.442], [7.662, 3.06, 16.385], [4.047, 9.029, 22.32], [0.545, 5.148, 23.8], [2.294, 1.193, 23.423], [2.448, 5.37, 19.705], [7.542, 3.785, 22.33], [5.754, 5.528, 19.725], [2.295, 6.445, 23.428], [9.285, 5.196, 21.848], [7.547, 7.593, 23.855], [9.283, -0.055, 21.837], [0.545, 7.591, 23.85], [3.998, 9.191, 20.203], [0.544, 3.782, 22.325], [7.546, 9.518, 19.973], [6.042, 1.654, 18.855], [7.573, 4.082, 20.17], [5.798, 7.915, 22.039], [2.244, 10.153, 14.859], [2.294, 5.194, 21.844], [10.103, 0.56, 15.409], [9.86, 3.393, 16.067], [7.542, 2.34, 23.852], [7.544, 9.031, 22.32], [9.291, 2.669, 22.036], [0.319, 2.739, 19.075], [9.294, 7.915, 22.036], [0.544, 9.03, 22.321], [7.539, -0.102, 23.794], [2.75, 6.322, 17.614], [9.437, -0.143, 19.714], [0.524, 9.076, 20.107], [9.29, 1.194, 23.422], [5.793, 2.668, 22.038], [2.294, -0.31, 19.76], [5.796, 5.197, 21.846], [5.68, 4.049, 18.259], [9.335, 6.838, 18.008], [1.689, 0.873, 16.371], [3.28, 2.001, 16.701], [4.046, -0.105, 23.793], [2.296, 2.666, 22.033], [0.545, 2.338, 23.845], [7.458, 2.99, 18.522], [5.792, -0.054, 21.834], [4.045, 7.59, 23.85], [4.057, 6.44, 19.981], [2.295, 7.916, 22.036], [3.118, 5.259, 14.9], [5.796, 6.444, 23.433], [8.876, 1.672, 19.167], [4.108, 2.74, 18.531], [5.792, 1.191, 23.423], [2.204, 3.594, 18.608], [4.105, 3.91, 20.227], [0.536, -0.102, 23.793], [5.571, -0.168, 19.515], [5.804, 9.602, 17.743], [9.323, 5.633, 19.638], [9.361, 4.056, 18.16], [3.715, 1.056, 19.445], [0.394, 4.191, 20.344], [7.541, 5.148, 23.81], [9.293, 6.446, 23.432], [4.041, 2.338, 23.852], [4.045, 3.782, 22.327], [2.292, -0.057, 21.84], [9.204, 2.956, 14.235], [4.044, 5.148, 23.802], [0.761, 6.461, 19.63], [4.046, 6.698, 13.2], [1.075, 5.458, 13.939], [0.329, 1.662, 13.109], [0.361, 2.085, 17.239], [1.886, 9.936, 17.773], [3.463, 3.052, 14.628], [1.237, 2.688, 14.952], [10.417, 5.159, 15.708], [0.467, 9.693, 13.029], [7.422, 8.005, 18.012], [4.831, 7.579, 15.178], [5.256, 4.202, 15.717], [4.183, 2.874, 10.717], [5.592, 1.585, 15.334], [10.63, 8.605, 15.569], [0.846, 7.686, 17.806], [0.88, 8.548, 11.197], [6.025, 9.878, 14.988], [9.523, 9.646, 17.732], [6.677, 3.307, 13.808]]}, "run_times": ["melt and quench of 2 cells with the learned potential PET-MAD, 64 runs (164 atoms): 2,331 to 5,099 s each on 4 vCPUs (AMD EPYC, Intel Xeon).", "r²SCAN relaxation in VASP, 128 runs (164 atoms): 930 to 4,250 s each on 16 vCPUs (AMD EPYC, Intel Xeon).", "HSE06 single point in VASP, 4 runs (164 atoms): 1,273 to 1,551 s each on 16 vCPUs (AMD EPYC)."]}